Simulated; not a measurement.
{"formula": "DyNiSb", "space_group": "F-43m", "property": "relaxed structure and ground state", "method": {"name": "PBE", "program": "VASP 6.6.1", "in_general": "The crystal is relaxed with density functional theory in VASP, a plane-wave PAW code, using PBE, a GGA functional, with spin. DFT starts from a learned potential's guess (PET-MAD or PET-OMat) where that lies near the starting structure, and from the starting structure too where the guess goes far. A few collinear magnetic orders are tried wherever a moment survives, and the relaxation keeps the starting symmetry unless such an order lowers it. All this is at 0 K, for perfectly ordered crystals, without zero-point energy, spin–orbit coupling, a Hubbard U or long-range dispersion forces. VASP gives the energies, forces and stresses, and our own optimiser moves the atoms and the cell, with the stress corrected for the finite cutoff.", "caveats": ["Holding 4f in the core can leave false steps in formation energy against La and Lu, which keep it in the valence. We haven't measured them in PBE. A frozen 4f shell overstates the lanthanides' contraction. In our r²SCAN tests against measured cells, insulators' volumes were typically 2% too large with Pr or Nd and 1 to 2% too small with Dy to Tm, against 0.5% too large with Y, La or Lu.", "Our PAW files hold the 4f electrons of Dy in the core, as those of a trivalent ion, so its 4f moments and levels are left out unless a method treats that shell by name."]}, "notes": ["Dy is calculated as trivalent, with its 4f electrons held in the core, so their moment and levels are left out.", "Holding 4f in the core can leave false steps in formation energy against La and Lu, which keep it in the valence. We haven't measured them in PBE. A frozen 4f shell overstates the lanthanides' contraction. In our r²SCAN tests against measured cells, insulators' volumes were typically 2% too large with Pr or Nd and 1 to 2% too small with Dy to Tm, against 0.5% too large with Y, La or Lu."], "values": {"volume_Å3_per_atom": 21.39, "density_g_per_cm3": 8.88, "formation_energy_eV_per_atom": -0.906, "band_gap_eV": 0.31, "least_direct_gap_eV": 1.17, "magnetic_order_without_4f_moments": "none"}, "structure": {"cell": {"a": 6.355}, "sites": [["Dy", "4a", 0, 0, 0], ["Ni", "4c", 0.25, 0.25, 0.25], ["Sb", "4b", 0.5, 0.5, 0.5]], "relaxed_in": "PBE", "starting_structure": "a measured one from the Crystallography Open Database", "before_relaxation": {"space_group": "F-43m", "cell": {"a": 6.308}, "sites": [["Dy", "4a", 0, 0, 0], ["Ni", "4c", 0.25, 0.25, 0.25], ["Sb", "4b", 0.5, 0.5, 0.5]]}}, "measured": ["Measured at an unlisted temperature: a = 6.308 Å (Proc. Rare Earth Res. Conf., 11th 2, 642, 1974; COD 1524279). The relaxed volume is 2.2% larger."], "notes_on_the_results": {"notes": ["Relaxed DyNiSb: space group F-43m, 3 atoms in the primitive cell, 21.39 Å³ per atom, 8.88 g/cm³", "Neighbours: Dy has 4 Ni at 2.75 Å and 6 Sb at 3.18 Å. Ni has 4 Sb at 2.75 Å and 4 Dy at 2.75 Å. Sb has 4 Ni at 2.75 Å and 6 Dy at 3.18 Å.", "Formation energy: −0.906 eV per atom, from hcp Dy (space group P6_3/mmc), ferromagnetic fcc Ni (space group Fm-3m) and rhombohedral Sb (space group R-3m).", "Magnetism: no moments survive from a start with parallel spins. Dy's 4f moment is left out, since its 4f electrons are held in the core.", "Band gap (PBE): 0.31 eV, indirect, from Γ to X. The least direct gap is 1.17 eV, at a point near k = (0.17, 0.06, 0). Here k is in the reciprocal axes of the conventional cell."]}, "run_times": {"this_calculation": ["VASP, PBE single point, 3 runs (3 atoms): from 11 s (7×7×7 k-mesh) to 13 s (4×4×4 k-mesh, spin-polarised, light settings) on 16 vCPUs (AMD EPYC), summing to 36 s.", "The learned potential PET-OMat, finite-difference Hessian to precondition DFT's relaxation (3 atoms): 10 s on 4 vCPUs (AMD EPYC).", "VASP, PBE relaxation (3 atoms, 6×6×6 k-mesh, 2 steps): 17 s on 16 vCPUs (AMD EPYC).", "VASP, PBE single point with band energies (3 atoms, 7×7×7 k-mesh, bands at 99 k-points): 34 s on 16 vCPUs (AMD EPYC).", "Together these used 24 vCPU-minutes."]}}